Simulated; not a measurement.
{"formula": "Ta2Al", "space_group": "P4_2/mnm", "property": "relaxed structure and ground state", "method": {"name": "r²SCAN", "program": "ABINIT 10.8.3", "in_general": "The crystal is relaxed with density functional theory in ABINIT, a plane-wave PAW code, using r²SCAN, a meta-GGA functional, with spin. DFT starts from a learned potential's guess (PET-MAD or PET-OMat) where that lies near the starting structure, and from the starting structure too where the guess goes far. A few collinear magnetic orders are tried wherever a moment survives, and the relaxation keeps the starting symmetry unless such an order lowers it. All this is at 0 K, for perfectly ordered crystals, without zero-point energy, spin–orbit coupling, a Hubbard U or long-range dispersion forces. ABINIT's PAW files are the JTH set, which was made with PBE."}, "structure": {"cell": {"a": 9.905, "c": 5.196}, "sites": [["Ta", "4f", 0.398, 0.398, 0], ["Ta", "8i", 0.1293, 0.4643, 0], ["Ta", "8j", 0.1815, 0.1815, 0.2517], ["Al", "2a", 0, 0, 0], ["Al", "8i", 0.0663, 0.7375, 0]], "relaxed_in": "r²SCAN", "starting_structure": "a calculated one from the Materials Project", "before_relaxation": {"space_group": "P4_2/mnm", "cell": {"a": 9.905, "c": 5.195}, "sites": [["Ta", "4f", 0.398, 0.398, 0], ["Ta", "8i", 0.1292, 0.4642, 0], ["Ta", "8j", 0.1814, 0.1814, 0.2518], ["Al", "2a", 0, 0, 0], ["Al", "8i", 0.0664, 0.7376, 0]]}}, "values": {"volume_Å3_per_atom": 16.99, "density_g_per_cm3": 12.67, "formation_energy_eV_per_atom": -0.302, "band_gap_eV": 0.0, "magnetic_order": "none"}, "notes_on_the_results": {"notes": ["Relaxed Ta₂Al: space group P4_2/mnm, 30 atoms in the primitive cell, 16.99 Å³ per atom, 12.67 g/cm³", "Neighbours: Ta1 has 9 Ta at 2.74 to 3.30 Å and 6 Al (2 at 2.96 and 4 at 3.07 Å). Ta2 has 10 Ta (2 at 2.66 to 2.74 and 8 at 3.13 to 3.21 Å) and 4 Al (2 at 2.78 and 2 at 2.83 Å). Ta3 has 9 Ta (2 at 2.58 to 2.62 and 7 at 3.13 to 3.30 Å) and 5 Al (1 at 2.86, 2 at 2.87 and 2 at 2.89 Å). Al1 has 4 Al at 2.68 Å and 8 Ta (4 at 2.86 and 4 at 2.96 Å) [icosahedron]. Al2 has 2 Al at 2.68 and 2.75 Å and 10 Ta at 2.78 to 3.07 Å [icosahedron].", "Formation energy: −0.302 eV per atom, from bcc Ta (space group Im-3m) and fcc Al (space group Fm-3m).", "Magnetism: no moments. No lower state came from starting with parallel spins.", "Band gap (r²SCAN): none, so it is a metal. The density of states at the Fermi level, averaged over about 0.1 eV, is 0.54 per eV per atom."]}, "run_times": {"this_calculation": ["The learned potential PET-MAD, first guess at the structure, which DFT may not use (30 atoms): 12 s on 4 vCPUs (Intel Xeon).", "ABINIT, r²SCAN single point, 4 runs (30 atoms): from 11 min (12 k-points, spin-polarised, light settings) to 23 min (54 k-points, spin-polarised, light settings) on 16 vCPUs (AMD EPYC), summing to 66 min.", "The learned potential PET-OMat, finite-difference Hessian to precondition DFT's relaxation (30 atoms): 15 s on 4 vCPUs (AMD EPYC).", "ABINIT, r²SCAN relaxation (30 atoms, 54 k-points, 3 steps): 45 min on 16 vCPUs (AMD EPYC).", "ABINIT, r²SCAN single point with band energies (30 atoms, 80 k-points, bands at 54 k-points): 25 min on 16 vCPUs (AMD EPYC).", "Together these used 36 vCPU-hours."]}}